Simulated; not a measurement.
{"formula": "CaIn2Se4", "space_group": "Cmcm", "property": "spin–orbit splittings at the band edges", "method": {"name": "r²SCAN with spin–orbit coupling", "program": "dft", "known_error": "In our tests on 11 semiconductors with no atom heavier than tellurium, r²SCAN's split-off energies were typically 5% under the measured ones (in Carrier and Wei, arXiv:cond-mat/0403409), while its gaps are usually too narrow, and its spin splittings have had only one test against measurement (Sakano et al., arXiv:1205.3005)."}, "notes": ["The bands, and so the gap, were made self-consistent with spin–orbit coupling, with no atom moved.", "The crystal has an inversion, which with time reversal keeps every level twofold, so no band's spins are split.", "Coordinates of k are in the reciprocal axes of the conventional cell."], "caution": "The crystal's structure or ground state is in some doubt; see the notes after the results.", "structure": {"cell": {"a": 4.023, "b": 13.248, "c": 12.947}, "sites": [["Ca", "4c", 0, 0.1056, 0.25], ["In", "8f", 0, 0.3616, 0.0682], ["Se", "4a", 0, 0, 0], ["Se", "4c", 0, 0.4504, 0.25], ["Se", "8f", 0, 0.2783, 0.6175]], "relaxed_in": "r²SCAN+rVV10", "starting_structure": "a calculated one from the Alexandria database"}, "values": {"r²SCAN_gap_without_the_coupling_eV": 0.54, "r²SCAN_gap_with_the_coupling_eV": 0.51, "valence_top_at": "Γ", "conduction_bottom_at": "zone-boundary point k = (0.5, 0.5, 0)", "valence_spin_splitting_meV": 0, "valence_spin_splitting_coefficient_α_eV_Å": 0, "conduction_spin_splitting_meV": 0, "conduction_spin_splitting_coefficient_α_eV_Å": 0}, "ground_state": {"method": "r²SCAN+rVV10", "program": "dft", "energy_above_hull_meV_per_atom": 34, "magnetic_order": "none"}, "notes_on_the_results": {"notes": ["Without the coupling, neither edge is a threefold level that lies clear of the other bands, so no split-off energy is given.", "The remaining notes are on the crystal's structure and ground state.", "Another structure of this formula, one built by analogy with a form of CaAl₂Se₄, in space group Cccm, lies 10 meV per atom below the crystal.", "At its size, the gap in r²SCAN+rVV10 is typically 20 to 40% too narrow, by our tests, and can be under half the real one."]}, "run_times": {"this_property": ["r²SCAN single point, 2 runs (14 atoms): 12 s (24 k-points) and 22 s (108 k-points) on 4 vCPUs (Intel Xeon).", "r²SCAN single point with band energies, 2 runs (14 atoms, 80 k-points): 10 s (bands at 36 k-points) and 19 s (bands at 86 k-points) on 16 vCPUs (AMD EPYC).", "r²SCAN+SOC single point with band energies (14 atoms, 81 k-points, with a search for the band edges over many further k-points): 33 s on 16 vCPUs (Intel Xeon).", "Together these used 19 vCPU-minutes."]}}